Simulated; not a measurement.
{"formula": "TaC", "space_group": "Fm-3m", "property": "shifts of the vibrations at Γ with pressure", "method": {"name": "harmonic modes at Γ, from force constants by perturbation theory in r²SCAN, in cells with 2% less and more volume, with the shape and atoms relaxed", "program": "The DFT code, with our own scripts for the modes and their slopes", "known_error": "In our only test on a metal, Sb, the slope was nearly twice the measured one, while in 14 insulators without moments, half of 62 measured slopes, all under 10 cm⁻¹ per GPa, were met within 0.4."}, "notes": ["A Grüneisen parameter is −d ln ν/d ln V, and a slope is that times the frequency over the bulk modulus, both at zero pressure and 0 K.", "In our tests, two codes' Grüneisen parameters differed by up to 0.15 for lines above 170 cm⁻¹, and mostly by up to 0.4 for those from 90 to 150, and none under 90 was compared.", "The k-points can move a metal's low modes far: in our tests a denser mesh raised one by half in one metal, and made a large imaginary one real in another.", "The values leave out spin–orbit coupling."], "caution": "Some of these results are doubtful; see the notes after them.", "structure": {"cell": {"a": 4.462}, "sites": [["Ta", "4a", 0, 0, 0], ["C", "4b", 0.5, 0.5, 0.5]], "relaxed_in": "r²SCAN", "starting_structure": "a measured one from the Crystallography Open Database"}, "values": {"highest_mode_slope_cm-1_per_GPa": 3.3, "highest_mode_gruneisen_parameter": 2.06, "least_gruneisen_parameter_of_modes_from_50_cm-1": 2.06, "modes": [{"frequency_cm-1": 541, "symmetry": "T1u", "allowed_in": "infrared", "gruneisen_parameter": 2.06, "slope_cm-1_per_GPa": 3.3, "kinetic_energy_and_motion": "C 94%"}], "bulk_modulus_GPa": 339}, "measured": ["Measured: bulk modulus 330 GPa.", "Measured: bulk modulus 330 GPa (298 K, isothermal)."], "ground_state": {"method": "r²SCAN", "program": "dft", "energy_above_hull_meV_per_atom": 0, "magnetic_order": "none"}, "notes_on_the_results": {"notes": ["If it's really a metal, free electrons largely hide the infrared lines.", "A separate calculation of its harmonic spectrum, by frozen waves, found no imaginary mode at its own wavevectors."]}, "run_times": {"this_property": ["r²SCAN relaxation in a fixed cell, 3 runs (2 atoms, 21×21×21 k-mesh, 1 step): 3 s each on 4 vCPUs (AMD EPYC), summing to 9 s.", "r²SCAN DFPT Γ-point phonons with their ground state, 3 runs (2 atoms, 21×21×21 k-mesh): 11 to 15 s each on 16 vCPUs, summing to 38 s.", "Together these used 11 vCPU-minutes."]}}